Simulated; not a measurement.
{"formula": "ScRh6Ir", "space_group": "Fm-3m", "property": "Bader charges", "method": {"name": "r²SCAN, with Bader's analysis of the density", "program": "our DFT code", "known_error": "In our tests on over 100 crystals, our DFT code's and VASP's mean charges of an element differed by 0.01 e in the median, and by about 0.3 e at most, in perchlorates, where our DFT code's match a calculation with all the electrons."}, "notes": ["A Bader charge is not an oxidation state: in a salt it's usually smaller, and in an alloy it also counts how the atoms share the space.", "Our own script averages the atoms' charges, and gives any maximum of the density on a bond between two like atoms of a non-metal or metalloid to those atoms.", "Electrons between the atoms, as in an electride, count as an atom's unless the density has a maximum there.", "The values leave out spin–orbit coupling."], "values": {"mean_charges_e": {"Sc": 1.6, "Rh": -0.23, "Ir": -0.24}, "mean_basin_volumes_Å3": {"Sc": 8.9, "Rh": 14.8, "Ir": 15.9}}, "structure": {"cell": {"a": 7.684}, "sites": [["Sc", "4a", 0, 0, 0], ["Rh", "24d", 0, 0.25, 0.25], ["Ir", "4b", 0.5, 0.5, 0.5]], "relaxed_in": "r²SCAN", "starting_structure": "a calculated one from the Open Quantum Materials Database"}, "ground_state": {"method": "r²SCAN", "program": "our DFT code", "energy_above_hull_meV_per_atom": 0, "magnetic_order": "none"}, "run_times": {"this_property": ["Our DFT code, r²SCAN single point with Bader charges (8 atoms, 9×9×9 k-mesh): 14 s on 4 vCPUs (AMD EPYC)."]}}